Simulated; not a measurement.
{"formula": "CaSi(BO3)2", "space_group": "R-3", "property": "point defect", "of": {"defect": "Ge on B's site"}, "method": {"name": "DD-RSH-CAM supercell at one k-point, with the atoms held where r²SCAN left them after a search in PBEsol, and corrected for its size", "program": "VASP 6.6.1, with our DFT code for the band gap and the permittivities, and pydefect 0.10.1 for the correction", "known_error": "Seventeen donors' levels were 0.19 eV from measured ones on average, but the six deeper than 0.1 eV were 0.4 off and the worst 1.7."}, "notes": ["Charges from +1 to −1 were calculated, in a supercell of 110 atoms whose images lie 10.6 Å apart. There, at one mean-value k-point, away from Γ, VASP relaxed ten defect structures with PBEsol, and then, with r²SCAN, the best at each charge that the defect held. A relaxation stops, often at its first step in the second functional, once it is predicted to gain under 4 meV more in the first or 8 meV in the second, and that gain is counted. One that runs out of steps may have up to 50 meV left. The size correction (after Kumagai and Oba) uses a static permittivity of 7.3 to 9.0 by axis.", "Only the nearest neighbours are listed, so longer bonds may be left out.", "In our tests on nine oxides of Zn, Cd or main-group metals, DD-RSH-CAM's gap was always wider than the measured one, by 0.7 eV on average. So this gap may be too wide, and levels may lie nearer one edge or both than is given.", "The remaining notes are on the crystal's structure and ground state.", "The gap in r²SCAN is typically 20 to 30% too narrow, by our tests."], "caution": "Some of these results are doubtful; see the notes after them.", "values": {"host_band_gap_eV": 10.26, "stable_charges": [1, -1], "transition_levels": [{"charges": "+1/-1", "above_valence_band_eV": 6.69, "below_conduction_band_eV": 3.57}]}, "structure": {"cell": {"a": 4.616, "c": 15.314}, "sites": [["Ca", "3a", 0, 0, 0], ["Si", "3b", 0, 0, 0.5], ["B", "6c", 0, 0, 0.2307], ["O", "18f", 0.0102, 0.4048, 0.9016]], "relaxed_in": "r²SCAN", "starting_structure": "a calculated one from the Open Quantum Materials Database"}, "ground_state": {"method": "r²SCAN", "program": "our DFT code", "energy_above_hull_meV_per_atom": 68, "magnetic_order": "none"}, "notes_on_the_results": {"notes": ["VASP then ran DD-RSH-CAM on three of the defect's structures and on the perfect cell, with the atoms held. Those are the states that were stable in r²SCAN or might become so, and the hybrid hasn't tested any other charge. The valence-band top is the perfect cell's highest level, moved by r²SCAN's step from its k-point to the true top, and the gap of 10.3 eV is DD-RSH-CAM's by our DFT code. DD-RSH-CAM's share of exact exchange falls from 100% at short range to 34% at long range, which is the inverse of the crystal's electronic permittivity, and is half way between at 0.3 Å.", "As the Fermi level rises through the gap, the defect's charge goes from +1 to −1. (+1/−1) lies 6.69 eV above the valence-band top and 3.57 eV below the conduction-band bottom. It takes more than one electron at once (negative U), and there the charge 0 lies 0.11 eV higher.", "Counting from the valence-band top, the study from r²SCAN's energies, in HSE06's gap of 7.9 eV, has (+1/−1) at 4.99 eV. That puts (+1/−1) 2.86 eV below HSE06's conduction-band bottom.", "At a charge of +1, it has 6 O at 1.78 to 2.06 Å, where B had 3 O at 1.37 Å, and lies 0.6 Å off the site. At a charge of −1, it has 3 O at 1.83 Å, where B had 3 O at 1.37 Å, and lies 0.8 Å off the site.", "At a charge of −1, DD-RSH-CAM leaves a force of 1.5 eV/Å, net of any in the perfect cell, on an atom, so that state might gain up to some tenths of an eV by relaxing."]}, "run_times": {"this_property": ["Our DFT code, r²SCAN DFPT permittivity and Born charges with their ground state (10 atoms, 100 k-points, further k-points of its own for the field's response): 7 s on 16 vCPUs (Intel Xeon).", "Our DFT code, RPA@r²SCAN dielectric matrix at one q-point with its ground state (10 atoms, 9 k-points, 846 empty bands, 150 eV screening cutoff): 16 s on 4 vCPUs (Intel Xeon).", "Our DFT code, DD-RSH-CAM single point (10 atoms, 4×4×4 k-mesh): 10 s on 16 vCPUs (Intel Xeon).", "Our DFT code, DD-RSH-CAM's screened stand-in single point with band energies (10 atoms, 4×4×4 k-mesh, bands at 2 k-points): 19 s on 16 vCPUs (Intel Xeon).", "Our DFT code, r²SCAN single point (10 atoms, 100 k-points): 5 s on 4 vCPUs (AMD EPYC).", "Our DFT code, HSE06 single point with band energies (10 atoms, 4×4×4 k-mesh, bands at 2 k-points): 29 s on 16 vCPUs (AMD EPYC).", "Our DFT code, r²SCAN single point with band energies (10 atoms, 200 k-points, bands at 4 k-points): 9 s on 4 vCPUs (AMD EPYC).", "Our DFT code, r²SCAN DFPT Γ-point phonons, permittivity and Born charges with their ground state (10 atoms, 100 k-points, further k-points of its own for the field's response): 13 s on 16 vCPUs (AMD EPYC).", "pydefect, finite-size charge corrections, 11 runs: 2 to 3 s each on 4 vCPUs, summing to 29 s.", "Its runs, timed or not, include those on the perfect crystal, and the semilocal search for the defect's structures."]}}